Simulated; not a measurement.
{"film": "amorphous In–Mg oxide (In:Mg = 5:1)", "defect": "a proton", "series": "Protons in whole cells of amorphous oxides, from film to film", "method": "Plane-wave PAW DFT in our DFT code, at the one k-point (¼, ¼, ¼) and at the film's own fixed lattice. r²SCAN found the structures, with the middle of a smooth cutoff at 330 eV in the searches and then at 540 eV. HSE06, DD-PBE0 and HISS are single points at those structures, at 510 eV. DD-PBE0 has 1/ε∞ = 0.254 of exact exchange, by the film's calculated ε∞, and HISS is a double range-separated hybrid. An even number of electrons was relaxed without spin, and then tested for a lower magnetic state in r²SCAN, but not in the hybrids. \"HSE06, relaxed\" has each structure converged again in HSE06. The search alone was at the k-point (½, ½, ½). A site is named by the metals about its O in the perfect film. The proton was relaxed from three starts on every O, and from more on the lower ones, with no anneal of the film. The hydride was relaxed in holes throughout the cell, and again about the lowest. A minimum or a hop wasn't kept if its atoms that move over 0.5 Å are 20 or more, and form a chain across the cell, and so join their own images. A glass can relax for good when it's disturbed. So at low or limiting minima the defect was undone and the film relaxed, and any gain of over 0.05 eV was added back there, and at each minimum that is nearer to that film than to the first. That test can miss a gain, so a low site may still owe some of its depth to one. It can also find a gain that a form hadn't taken, which puts that form too high. At −1, H was also searched throughout the cell as a hydroxyl beside two electrons that metals trap, mostly by drawing two metals together as the O between them made way, or by making room for a lone pair on any Sn, Sb or Ge. That search was at (¼, ¼, ¼), and passed over any form whose undoing left the glass itself lower. Each such form has its own correction for images. It had no hops, so how fast it arises is unknown. The table's energies are r²SCAN single points at 540 eV on the search's structures. An O's lowest minimum may also be one that the search for hops came upon, and the low sites were searched hardest. The cell's lowest were relaxed again at 540 eV. A formation energy has the Fermi level at the same method's conduction edge, with the atoms at rest, counts O from ½O₂ and H from ½H₂, and has Kumagai and Oba's correction for a charge's images, as the mean over the cell's converged structures at that charge. The level is the Fermi level at which the lowest forms that were found at the two charges tie, wherever they lie in the cell. It's counted from that edge, so one in the gap is negative. Lengths, charges and harmonic wavenumbers are r²SCAN's. A metal counts as bonded to O and to H within 2.65 and 2.45 Å for In and 2.65 and 2.45 Å for Mg. A bond to O is broken or made if it passes that by 0.15 Å on both sides.", "film's_making": "The film is modelled by 6 cubic and periodic cells of 145 atoms, with no surface and no hydrogen of their own. They're fully oxidised (In at +3, Mg at +2), so no cation dopes them, and they have no carriers. A learned potential cooled each from a melt, at 30 K/ps from 1,900 to 700 K, at no pressure. Its cations began mixed at random, and cells so small can't show whether they would separate. 2 more of this film's cells were dropped for beginning to crystallise. r²SCAN relaxed the cells to zero pressure, though a cube keeps a shear stress, mostly of 1 to 2 GPa, and aged them: it put a vacancy (neutral, and +2) or a proton at each O, or a hydride beside each metal atom, relaxed, undid that and relaxed again, and kept forms that were over 0.04 eV lower with no O–O or metal–metal bond. A wider search can still find lower ones. A sputtered or ALD film isn't made so, and its structure may differ.", "known_errors": "The following tests are of the same methods in amorphous In–Ga–Zn oxides, and not in this film. In six cells of different compositions, r²SCAN's search for the proton went on with more starts at every O and about 70% more hops, which lowered the lowest site in one, by 0.06 eV. An anneal by a learned potential, of 32 ps at up to 900 K, then led to a deeper site in two, by 0.12 and 0.18 eV (9 and 15% of the long-range barrier), or in all six, by up to 0.5, if changes that span the cell count. None of those cells was of lowered density. Some of a site's depth in a hybrid may be a gain of the film's that r²SCAN lacks. The remaining tests were of defects at single sites in such films. Forms in five compositions were relaxed again in cells eight times as large, in r²SCAN at the lower cutoff and with no new search. Some bare vacancies then gave their electrons to the band, and fell by 0.4 to 1.5 eV (30% of r²SCAN's gap or more), so the small cell can hold forms that a film wouldn't. They were all three neutral ones whose filled level lay within 0.3 eV of the conduction edge, three of 13 from there to 0.7, and seven of nine at +1 within 0.6, but none of 13 deeper forms. With electrons kept at the defect, 39 levels moved by 0.05 eV (root mean square; 4% of that gap), and 81 formation energies by 0.06, but 20 others, in which more than five atoms move over 0.5 Å, by 0.18 (15%). At the same structures, 16 r²SCAN levels differed in VASP by 0.04 eV, and 40 formation energies by 0.07 (root mean squares; 3 and 5% of the gap). From each method's conduction edge, 29 levels lay on average 0.57 eV higher in r²SCAN than in the RPA with G₀W₀'s edge, and 0.40 higher in HSE06 (19 and 14% of G₀W₀'s gap). DD-PBE0's and HISS's differed from the RPA's by 2 and 5% of it (root mean squares), though their gaps are 17% wider. Those tests were made before the hydroxyl was searched at −1. With about twice the starts its energy stayed within 0.05 eV at 17 of 24 sites, fell at six, by up to 0.3 eV (about 25% of r²SCAN's gap), and rose at one, by 0.4. A site then also starts from the whole cell's other minima, which lowered about one in eight, by a median of 0.3 eV and up to 1.2. Others may be missed by as much. In cells eight times as large, 20 forms with two electrons trapped beside one H were relaxed again too. Five of the nine whose filled level lay over r²SCAN's conduction edge or within 0.3 eV of it gave them to the band, but none of 11 deeper ones. With their electrons kept, their levels moved by 0.05 eV (root mean square; 3% of r²SCAN's gap). With the hydroxyl, 13 r²SCAN levels differed in VASP by 0.02 eV (2% of the gap), and 11 lay on average 0.57 eV over the RPA's, HSE06's 0.36 over, DD-PBE0's 0.04 under and HISS's 0.06 over (19, 12, 1 and 2% of G₀W₀'s gap). The correction for images puts its whole charge at the H, which by a model of two point charges lowers its level by about 0.02 eV.", "lab_check": "Nothing that this method gives for defects in this film has been checked against measurements. Against six measured amorphous oxides with Sn or Mg, HSE06's gaps were on average 31% too narrow, and HISS's and DD-PBE0's 12 and 15% off (root mean squares). What follows is of the same method in oxides of In, Ga and Zn alone. We found no measured thermodynamic level or formation energy of this defect in an amorphous film, so those and their trends with composition are unchecked. r²SCAN and HSE06 make H a shallow donor in crystalline ZnO, In₂O₃ and β-Ga₂O₃, as H or muonium is observed to be, while DD-PBE0 and HISS put its (+1/−1) level 0.3 eV under β-Ga₂O₃'s conduction edge. In dense amorphous InGaZnO₄ each method makes the lowest H⁺ stabler than the lowest H⁻ up to the conduction edge, in all eight cells, and in HSE06 no neutral atom was stable at any of 58 sites, as measured carriers and muons imply. A hydroxyl beside two trapped electrons, which was searched after that check, is stabler than the cell's lowest H⁺ at the edge in one of them in DD-PBE0 and HISS, and in none in r²SCAN or HSE06. With no bar set, H⁻'s filled level there (at the 50 or so sites where it stood out from the valence band) was on average 27% shallower in HSE06 than a measured state that grows with H but may be OH's, and 3 to 6% deeper in HISS and DD-PBE0. Five of hydrogen's harmonic wavenumbers in crystalline ZnO and In₂O₃ were 5.3% from measured ones in r²SCAN (root mean square, with the stretches' anharmonicity taken out), which just misses our bar of 5%. HSE06's gap of amorphous InGaZnO₄ is 21% under measured ones, and DD-PBE0's and HISS's are 8 to 9% over.", "cell": {"name": "cell 2", "atoms": "In50 Mg10 O85", "side_Å": 12.37, "film's_density_g/cm³": 6.47, "defects_per_cm³": "5e+20"}, "table_in_r²SCAN": {"columns": "the O and its metals; and at its lowest minimum, H's distances to that O and to the next in Å, the furthest move of an atom of the film in Å, and the energy. Energies are in eV, over the table's lowest.", "rows": ["60 In3Mg 0.973 1.96 1.2 0.65", "61 In3 0.967 2.37 0.2 1.10", "62 In4 1.004 1.64 0.5 1.41", "63 In3Mg 1.014 1.63 0.5 1.18", "64 In3Mg 0.981 2.05 0.8 0.50", "65 In4 0.978 2.09 1.0 1.40", "66 In3 0.973 2.05 0.6 1.09", "67 In3Mg 0.983 1.91 0.7 0.90", "68 In4 1.018 1.51 0.4 0.82", "69 In4 1.011 1.60 0.6 1.38", "70 In4 0.975 2.17 0.5 1.10", "71 In4 1.021 1.53 0.3 0.86", "72 In4 1.002 1.66 0.5 0.37", "73 In3Mg 0.987 1.87 0.7 0.99", "74 In4 0.996 1.88 0.6 1.48", "75 In2Mg 0.982 1.83 2.0 0.75", "76 In3Mg 0.976 2.43 0.6 0.62", "77 In3Mg 0.976 2.23 0.9 1.00", "78 InMg3 0.977 1.79 1.2 0.14", "79 In3Mg 1.012 1.54 0.5 1.16", "80 In4 0.977 2.03 0.6 1.16", "81 In3Mg 1.002 1.71 1.4 0.91", "82 In3Mg 0.995 1.69 0.4 1.64", "83 In4 0.973 1.94 0.5 1.37", "84 In3Mg 0.979 1.88 0.4 1.66", "85 In4 0.982 2.11 0.6 1.59", "86 In4 0.982 1.86 0.3 1.62", "87 InMg2 0.989 1.86 0.7 0.36", "88 In3Mg 0.986 1.96 0.5 1.95", "89 In4 1.047 1.51 0.7 1.34", "90 In4 1.013 1.62 0.6 1.49", "91 In3Mg 0.999 1.63 0.7 0.29", "92 In4 0.992 2.04 0.8 1.13", "93 In3Mg 0.991 1.69 0.4 1.52", "94 In3 0.976 2.09 0.3 1.10", "96 In3Mg 0.994 1.66 0.9 0.85", "97 In3Mg 0.990 2.09 0.9 1.69", "98 In3Mg 1.005 1.67 0.4 1.72", "99 In4 0.988 2.10 0.7 1.61", "100 In3 1.019 1.65 0.5 0.59", "101 In4 0.977 2.28 0.6 1.21", "102 In4 1.034 1.50 0.6 1.15", "103 In4 0.980 1.83 0.5 0.95", "104 In2Mg2 1.023 1.64 0.9 0.21", "105 In3Mg 0.984 1.95 0.3 1.37", "106 In3Mg 0.988 1.76 0.9 0.91", "107 In3Mg 0.993 1.89 0.3 1.78", "108 In4 1.003 1.63 0.5 1.07", "109 In4 0.993 1.90 0.9 0.63", "110 InMg3 0.995 1.57 0.2 0.74", "111 In4 0.966 2.35 0.9 0.19", "112 In3Mg 0.969 2.55 0.8 0.66", "113 In4 0.987 1.75 0.4 1.06", "114 In3 0.997 1.69 0.4 1.01", "115 In4 0.979 1.95 0.4 0.85", "116 In4 0.972 2.67 1.1 1.19", "117 In3Mg 0.997 1.70 0.6 2.00", "118 In3 0.982 1.85 0.4 0.73", "119 In3 0.971 2.36 0.2 1.05", "120 In4 0.999 1.79 0.8 0.53", "121 In3Mg 0.967 2.47 0.9 0.56", "122 In4 0.972 2.13 0.5 1.55", "123 In3Mg 1.021 1.50 1.3 0.82", "124 In4 1.032 1.42 0.6 0.74", "125 In4 0.987 1.75 1.2 1.01", "126 In4 0.997 1.85 0.6 1.65", "127 In4 0.982 1.89 0.3 1.50", "128 In2Mg3 0.995 1.77 0.8 0.98", "129 In4 0.974 2.11 0.3 1.34", "130 In4 0.971 1.98 0.9 1.70", "131 In3Mg 0.971 2.38 0.4 0.94", "132 In3Mg 1.005 1.66 0.9 1.06", "133 In2Mg 0.996 1.79 1.0 0.00", "134 In3Mg 1.045 1.51 0.5 1.18", "135 In2Mg 0.974 1.82 0.9 0.75", "136 In3Mg 0.975 2.14 0.7 1.44", "137 In3Mg 0.977 2.06 0.7 0.73", "138 In3Mg 0.973 2.33 1.0 1.19", "139 In3Mg2 0.986 2.06 1.1 1.34", "140 In3Mg 0.997 1.74 0.4 1.69", "141 In4 0.972 2.29 0.7 1.51", "142 In2Mg2 1.009 1.47 0.3 0.58", "143 In4 0.980 1.89 0.7 1.71"], "mean_eV": 1.08, "standard_deviation_eV": 0.44, "mean_by_metals_eV": {"In2Mg": "0.50 at 3 sites", "In3": "0.95 at 7 sites", "In3Mg": "1.15 at 31 sites", "In4": "1.19 at 35 sites"}}, "O_on_which_no_minimum_was_kept": {"In3Mg": 1, "In4": 1}, "cell's_gap_eV": {"r²SCAN": 1.14, "HSE06": 2.05, "DD-PBE0": 2.78, "HISS": 2.94, "HSE06, relaxed": 2.12}, "lowest_at_charge_+1": [{"site": "O 133 (In2Mg)", "its_metals_in_the_perfect_film_(and_how_many_O_each_has)": "Mg at 1.99 Å (5 O), In at 2.06 Å (5 O), In at 2.11 Å (6 O)", "hydrogen_is": "a hydroxyl", "hydrogen": [{"nearest_O_Å": 0.995, "next_O_Å": 1.79, "between_those_O_Å": 2.79, "nearest_O's_metals": "Mg at 2.17 Å (5 O), In at 2.24 Å (5 O), In at 2.25 Å (6 O)", "Bader_charge_e": 0.61}], "H's_wavenumbers_cm⁻¹": [3142, 1113, 994], "film's_change": {"furthest_move": "O by 0.98 Å", "move_over_0.5_Å": "2 O and 1 In", "bonds_broken": "3 In–O", "bonds_made": "2 In–O"}, "atoms_within_3.5_Å_xyz": "H 0.00 0.00 0.00; O 0.14 0.38 0.91; O -0.25 -0.81 -1.58; Mg 2.13 -0.30 1.43; Mg -2.30 -0.64 -1.22; In -0.65 2.47 0.87; In -1.43 -0.43 2.31; O 2.74 0.22 -0.43; In 1.91 -0.91 -1.97; O -2.91 -0.82 0.67; O 0.81 3.08 -0.45; O -2.70 1.54 -0.99; O -0.77 -2.39 2.07; O -2.28 1.52 2.05", "formation_energy_eV": {"r²SCAN": -1.63, "HSE06": -1.54, "DD-PBE0": -1.22, "HISS": -1.19, "HSE06, relaxed": -1.51}}, {"site": "O 78 (InMg3)", "its_metals_in_the_perfect_film_(and_how_many_O_each_has)": "Mg at 2.08 Å (6 O), Mg at 2.11 Å (5 O), Mg at 2.12 Å (5 O), In at 2.14 Å (6 O)", "hydrogen_is": "a hydroxyl", "hydrogen": [{"nearest_O_Å": 0.977, "next_O_Å": 1.79, "between_those_O_Å": 2.7, "nearest_O's_metals": "Mg at 2.10 Å (6 O), Mg at 2.10 Å (5 O), In at 2.21 Å (6 O)", "Bader_charge_e": 0.59}], "H's_wavenumbers_cm⁻¹": [3447, 1064, 715], "film's_change": {"furthest_move": "Mg by 1.18 Å", "move_over_0.5_Å": "1 Mg", "bonds_broken": "1 Mg–O", "bonds_made": "1 Mg–O"}, "atoms_within_3.5_Å_xyz": "H 0.00 0.00 0.00; O 0.19 -0.92 0.26; O 0.07 1.39 -1.12; Mg 2.23 -1.21 -0.19; In -1.34 0.29 -2.16; Mg 1.44 1.89 1.25; O 0.07 1.06 2.49; In 0.49 -1.09 2.44; Mg -0.56 -2.57 -0.81; O 2.69 0.91 0.14; O 2.10 -0.56 -2.15; O -2.98 -0.08 -0.98; In 2.12 1.52 -1.84; Mg -2.92 -0.79 1.03; O -0.74 -1.71 -2.67; O -2.31 -2.46 0.17; O -1.66 -1.35 2.65; O 2.19 -2.09 1.65; O 1.55 -2.99 -0.90", "formation_energy_eV": {"r²SCAN": -1.49, "HSE06": -1.4, "DD-PBE0": -1.09, "HISS": -1.08, "HSE06, relaxed": -1.37}}], "lowest_H⁻_at_charge_−1,_from_136_starts": [{"hydrogen_is": "H on metal", "hydrogen": [{"nearest_O_Å": 2.564, "its_metals": "In at 1.87 Å (5 O), In at 2.11 Å (5 O)", "Bader_charge_e": -0.46}], "H's_wavenumbers_cm⁻¹": [1329, 816, 576], "film's_change": {"furthest_move": "In by 0.32 Å"}, "atoms_within_3.5_Å_xyz": "H 0.00 0.00 0.00; In 1.75 0.67 -0.09; In -1.82 -0.22 -1.06; O -0.76 1.33 -2.06; O -2.30 -1.19 0.86; O 1.74 0.57 2.12; O -0.20 -1.70 -2.23; O 2.59 -1.40 0.26; O 1.21 2.75 -0.24; O 2.14 -0.04 -2.18; In 1.76 -2.17 -1.54; Mg -1.41 -1.24 2.79", "formation_energy_eV": {"r²SCAN": 1.0, "HSE06": 0.94, "DD-PBE0": 0.62, "HISS": 0.57, "HSE06, relaxed": 0.9}}, {"hydrogen_is": "H on metal", "hydrogen": [{"nearest_O_Å": 2.324, "its_metals": "In at 1.79 Å (5 O)", "Bader_charge_e": -0.43}], "H's_wavenumbers_cm⁻¹": [1585, 752, 512], "film's_change": {"furthest_move": "O by 0.21 Å"}, "atoms_within_3.5_Å_xyz": "H 0.00 0.00 0.00; In -0.13 -1.40 1.11; O 0.32 2.24 -0.52; O -0.53 -0.97 -2.24; In 1.07 1.77 1.44; O 1.21 -0.10 2.29; In 0.77 0.89 -2.35; O -2.25 -1.38 0.83; In -2.46 -0.68 -1.19; O 2.11 -2.10 0.25; O -2.74 1.38 -0.84; O 2.73 0.48 -1.75; In -1.70 3.00 -0.03; O -0.40 -3.44 0.28; O -0.93 2.70 1.99", "formation_energy_eV": {"r²SCAN": 1.5, "HSE06": 1.39, "DD-PBE0": 1.07, "HISS": 1.02, "HSE06, relaxed": 1.35}}], "level_(+1/−1)_with_H⁻_alone_at_−1,_from_the_conduction_edge_eV": {"r²SCAN": 1.32, "HSE06": 1.24, "DD-PBE0": 0.92, "HISS": 0.88, "HSE06, relaxed": 1.21}, "methods_agree_on_its_sign": true, "lowest_hydroxyls_beside_two_trapped_electrons_at_charge_−1,_from_263_starts": [{"hydrogen_is": "a hydroxyl", "hydrogen": [{"nearest_O_Å": 0.965, "next_O_Å": 2.44, "between_those_O_Å": 2.85, "nearest_O's_metals": "In at 2.22 Å (6 O), In at 2.30 Å (6 O), In at 2.42 Å (5 O)", "Bader_charge_e": 0.55}], "trapped_electrons": {"of_the_highest_filled_level": "In with 5 O has 18% (and gains 0.53 e), In with 4 O has 16% (and gains 0.47 e)", "closest_of_those_metals": "In–In at 2.84 Å, against 3.23 in the perfect film"}, "H's_wavenumbers_cm⁻¹": [3753, 738, 660], "film's_change": {"furthest_move": "O by 1.44 Å", "move_over_0.5_Å": "2 O and 2 In", "bonds_broken": "6 In–O", "bonds_made": "3 In–O and 1 Mg–O"}, "atoms_within_3.5_Å_xyz": "H 0.00 0.00 0.00; O 0.78 -0.40 0.41; O -1.84 -1.52 0.52; O -0.50 1.52 2.13; In -0.09 -2.20 1.54; In 1.88 -1.61 -1.09; In 2.25 1.51 0.28; O 1.27 1.88 -1.58; O -1.93 0.78 -1.93; O 0.04 -1.91 -2.11; In -2.13 0.25 1.90; In -1.89 -1.45 -1.63; In -0.58 2.52 -2.22; O 3.37 -0.48 -0.04; O 0.94 -3.32 0.01", "formation_energy_eV": {"r²SCAN": 0.45, "HSE06": 0.06, "DD-PBE0": -0.25, "HISS": -0.43, "HSE06, relaxed": 0.01}, "notes": ["Here, in r²SCAN, the highest filled level lies over the conduction edge or within 0.3 eV of it, so in a larger cell the band may take its electrons.", "The film doesn't go back once this form is undone, but in r²SCAN stays 0.08 eV over where it began, which could hide a gain of its own."]}], "that_level_with_the_lower_of_H⁻_and_a_hydroxyl_beside_two_trapped_electrons_eV": {"r²SCAN": 1.04, "HSE06": 0.8, "DD-PBE0": 0.49, "HISS": 0.38, "HSE06, relaxed": 0.76}, "methods_agree_on_that_one's_sign": true, "note_on_it": "In r²SCAN it rests on a shallow trap, whose electrons the band may take in a larger cell.", "notes": ["The defect was undone at 74 minima of charge +1, and the film gained under 0.05 eV at each."], "run_times": ["rough r²SCAN relaxations of a search, in our DFT code, 139 runs (145 to 146 atoms): 79 to 2,220 s each on 4 vCPUs (AMD EPYC, Intel Xeon).", "r²SCAN single points at the search's sites, with the search for lower states, in our DFT code, 4 runs (146 atoms): 43 to 95 s each on one H100.", "r²SCAN relaxation and single point, in our DFT code, 10 runs (145 to 146 atoms): 186 to 546 s each on 8 vCPUs (AMD EPYC, Intel Xeon).", "single points in HSE06, DD-PBE0, HISS, with the search for lower states, in our DFT code, 21 runs (145 to 146 atoms): 35 to 57 s each on one H100.", "HSE06 relaxation and single point, in our DFT code, 9 runs (145 to 146 atoms): 21 to 32 s each on one H100.", "single points in r²SCAN, HSE06, DD-PBE0, HISS, with the search for lower states, in our DFT code (145 atoms): 117 s on one H100.", "single points in HSE06, with the search for lower states, in our DFT code (145 atoms): 35 s on one H100.", "the whole cell's rough r²SCAN force constants, by finite differences, in our DFT code, 17 runs (146 atoms): 105 to 177 s each on one H100.", "r²SCAN saddle search and single point, in our DFT code, 12 runs (146 atoms): 176 to 683 s each on 8 vCPUs (AMD EPYC, Intel Xeon).", "HSE06 saddle search and single point, in our DFT code, 12 runs (146 atoms): 26 to 44 s each on one H100.", "the molecule H₂ in each method, in our DFT code (2 atoms): 42 s on one H200.", "r²SCAN force constants by finite differences, in our DFT code, 8 runs (146 atoms): 292 to 1,132 s each on 8 vCPUs (AMD EPYC, Intel Xeon)."]}